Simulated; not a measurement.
{"formula": "FeSe", "space_group": "P4/nmm", "property": "lattice thermal conductivity", "of": {"temperature_K": 300}, "method": {"name": "the phonons' Boltzmann equation with three-phonon, four-phonon and isotope scattering but none by spins, and wave-like tunnelling between branches, on forces from r²SCAN+rVV10", "program": "The DFT code, phono3py 4.13 and FourPhonon 1.3, with our own scripts for the force constants", "known_error": "In our test of r²SCAN+rVV10 near 300 K on 14 crystals of layers or chains, and none of molecules, it was typically a factor of 1.4 from the measured value, and mostly too high. None of those was a metal or a magnet, or held hydrogen."}, "notes": ["The conductivity is a mean over directions, for the perfect lattice as it is at 0 K, whether or not that survives to this temperature.", "Across weak bonds the value is the least sure: in three layered crystals, other random supercells moved it by 11 to 24%, and the ratio of the best direction to the worst by up to 37%.", "The strongest bonds set the cubic forces' share, which says little of a loosely held atom.", "The carriers' medians are weighted by the heat that each mode carries, and that of the free path needn't be the product of the other two. These medians follow whichever modes still carry the heat, so more scattering can raise them.", "The carriers' speed along a direction is only its part that way, and the figures that name no direction are of the mean.", "Branches are counted from the lowest at each wavevector.", "The phonons' mesh has 3,757 wavevectors, and a listed mode's share of the heat is that of all its equivalent wavevectors together. The modes nearest Γ also stand for the longer waves that the mesh misses, so their shares, and those of the lowest frequencies, depend on the mesh. The four-phonon rates are sampled at random, so the lifetime and share of a mode that is scattered mostly that way can be far off.", "Tunnelling between branches is in the conductivity, and is left out of the shares of the heat and of the medians.", "The grains' walls are taken to scatter every phonon. The values by axis within one grain have the bulk crystal's tunnelling.", "The heat capacity and the diffusivity too are the vibrations' alone.", "Wavevectors q are in the reciprocal axes of the conventional cell.", "The remaining notes are on the crystal's structure and ground state.", "In square sheets of Fe in tetrahedra, r²SCAN gives moments that are too large, and often a gap. Real crystals with such sheets are mostly metals, with smaller moments or, as in FeSe and LiFeAs, no magnetic order.", "r²SCAN+rVV10 can choose the wrong magnetic order, or give one to a crystal that really has none."], "caution": "Some of these results are doubtful; see the notes after them.", "structure": {"origin_choice": 2, "cell": {"a": 3.91, "c": 5.496}, "sites": [["Fe", "2a", 0.75, 0.25, 0], ["Se", "2c", 0.25, 0.25, 0.2609]], "relaxed_in": "r²SCAN+rVV10", "starting_structure": "a measured one from the Crystallography Open Database"}, "values": {"conductivity_W_per_m_K": 6.5, "conductivity_by_axis_W_per_m_K": {"a": 9.0, "b": 9.0, "c": 1.5}, "isotopically_pure_conductivity_W_per_m_K": 6.6, "conductivity_in_100_nm_grains_W_per_m_K": 4.3, "conductivity_by_axis_within_one_100_nm_grain_W_per_m_K": {"a": 6.2, "b": 6.2, "c": 0.73}, "frequency_below_which_heat_is_carried_in_100_nm_grains_cm-1": {"50%": 58, "90%": 197}, "percent_of_heat_by_the_lowest_three_branches_in_100_nm_grains": 75, "lattice_thermal_diffusivity_mm2_per_s": 3.5, "isochoric_heat_capacity_MJ_per_m3_K": 1.85, "heat_carriers": {"median_free_path_nm": 36, "median_speed_km_per_s": 1.9, "median_lifetime_ps": 16, "percent_of_heat_capacity_that_carries_half_the_heat": 2.5}, "heat_carriers_along_the_best_direction": {"median_speed_km_per_s": 1.6, "median_lifetime_ps": 14, "percent_of_heat_capacity_that_carries_half_the_heat": 1.8}, "heat_carriers_along_the_worst_direction": {"median_speed_km_per_s": 1.1, "median_lifetime_ps": 52, "percent_of_heat_capacity_that_carries_half_the_heat": 0.2}, "frequency_below_which_heat_is_carried_cm-1": {"50%": 45, "90%": 180}, "percent_of_heat_by_frequency_cm-1": {"0 to 25": 23, "25 to 50": 34, "50 to 75": 18, "75 to 100": 8, "100 to 125": 3, "125 to 150": 2, "150 to 175": 2, "175 to 200": 5, "200 to 225": 3, "over 225": 4}, "percent_of_heat_by_branch": {"1": 23, "2": 22, "3": 38, "4": 2, "5": 3, "6": 2, "7 to 12": 11}, "modes_that_carry_the_most_heat": [{"branch": 3, "at": "q = (1/17, 0, 0)", "equivalent_wavevectors": 4, "frequency_cm-1": 18, "speed_km_per_s": 3.5, "lifetime_ps": 180, "percent_of_heat": 3.8}, {"branch": 3, "at": "q = (1/17, 0, 1/13)", "equivalent_wavevectors": 8, "frequency_cm-1": 21, "speed_km_per_s": 3.2, "lifetime_ps": 110, "percent_of_heat": 3.2}, {"branch": 3, "at": "q = (1/17, 1/17, 1/13)", "equivalent_wavevectors": 8, "frequency_cm-1": 31, "speed_km_per_s": 3.9, "lifetime_ps": 51, "percent_of_heat": 1.9}, {"branch": 3, "at": "q = (2/17, 1/17, 1/13)", "equivalent_wavevectors": 16, "frequency_cm-1": 45, "speed_km_per_s": 3.6, "lifetime_ps": 26, "percent_of_heat": 1.4}, {"branch": 2, "at": "q = (1/17, 0, 1/13)", "equivalent_wavevectors": 8, "frequency_cm-1": 15, "speed_km_per_s": 2.4, "lifetime_ps": 86, "percent_of_heat": 1.4}, {"branch": 2, "at": "q = (1/17, 0, 0)", "equivalent_wavevectors": 4, "frequency_cm-1": 14, "speed_km_per_s": 2.6, "lifetime_ps": 120, "percent_of_heat": 1.4}, {"branch": 3, "at": "q = (1/17, 1/17, 0)", "equivalent_wavevectors": 4, "frequency_cm-1": 30, "speed_km_per_s": 4.0, "lifetime_ps": 53, "percent_of_heat": 1.2}, {"branch": 3, "at": "q = (0, 0, 1/13)", "equivalent_wavevectors": 2, "frequency_cm-1": 11, "speed_km_per_s": 2.3, "lifetime_ps": 310, "percent_of_heat": 1.2}], "heat_capacity_weighted_anharmonic_linewidth_percent_of_frequency": 1.5, "cubic_forces_at_classical_thermal_displacements_percent_of_harmonic": 21, "four_phonon_percent_of_heat_carrying_phonons_scattering": 35, "tunnelling_percent_of_conductivity": 1}, "ground_state": {"method": "r²SCAN+rVV10", "program": "dft", "energy_above_hull_meV_per_atom": 0, "magnetic_order": "antiferromagnetic"}, "notes_on_the_results": {"notes": ["The force constants were fitted to the forces in 70 randomly displaced supercells, without the long-range forces of Born charges, which couldn't be calculated.", "The forces are those of the antiferromagnetic state that was calculated, at 0 K. Its spins then have less symmetry than the crystal, so the fit averages the force constants over their domains, and misses the harmonic forces by 9.3%. Heat that the spins carry is left out, and so is their scattering of phonons. That scattering would lower the lattice's part, above all where the spins are disordered. In our test at 300 K, MnF₂, MnO and MnTe, and NiO and Fe₂O₃ with a U, came out at 0.7 to 1.4 times their measured conductivities, but Cr₂O₃ at 3.4 times.", "The conductivity would be 71% higher without four-phonon scattering, and 9% lower in the relaxation-time approximation. The rise without four-phonon scattering is more than those collisions' share suggests, partly since it rests on modes with little other scattering, which are sampled coarsely.", "Our own correction for the longest sound waves, which phono3py's mesh samples poorly, gives 7% of the conductivity.", "By the fitted force constants, the lowest optical mode at Γ is 108 cm⁻¹, moving the atoms mostly perpendicular to c, with 71% of its kinetic energy on Se and 29% on Fe; and the lowest mode of the waves that double the cell, at Z, is 31 cm⁻¹, moving the atoms mostly perpendicular to c, with 57% of its kinetic energy on Se and 43% on Fe. Under 40 cm⁻¹ the fit can be off by tens of cm⁻¹, and can hide a weak instability.", "A separate calculation of its harmonic spectrum, by frozen waves, found no imaginary mode at its own wavevectors.", "The remaining notes are on the crystal's structure and ground state.", "Its volume ends 7% larger than in the measured structure from which it began, which is beyond the usual error.", "Only estimates put some other structures of this formula higher, so one may still be lower. They rest partly on a stored DFT result in the DFT code's r²SCAN, shifted by a fit to the scale of the DFT code's r²SCAN+rVV10, and partly on structures that a learned potential relaxed, and DFT didn't.", "In its magnetic order, a distortion strains the crystal by up to 2.6%, which is averaged out in the structure that is given."]}, "run_times": {"this_property": ["Drawing of randomly displaced supercells: 1 s on 4 vCPUs (AMD EPYC).", "r²SCAN+rVV10 single point, 74 runs (spin-polarised): from 15 s (24 atoms, 9 k-points) to 84 s (40 atoms, 24 k-points) on 16 vCPUs, summing to 41 min.", "PBEsol+U single point, 2 runs (8 atoms, spin-polarised): 6 s (72 k-points) and 15 s (256 k-points) on 4 vCPUs (AMD EPYC).", "PBEsol+U relaxation (8 atoms, 128 k-points, spin-polarised, 7 steps): 25 s on 4 vCPUs (AMD EPYC).", "PBEsol+U relaxation (8 atoms, 240 k-points, spin-polarised, 2 steps): 6 s on 16 vCPUs (AMD EPYC).", "PBEsol+U single point with band energies (8 atoms, 240 k-points, bands at 127 k-points, spin-polarised): 10 s on 16 vCPUs (AMD EPYC).", "PBEsol+U single point with band energies (8 atoms, 240 k-points, bands at 14 k-points, spin-polarised): 15 s on 4 vCPUs (AMD EPYC).", "PBEsol+U DFPT permittivity and Born charges with their ground state, 2 runs (8 atoms, spin-polarised): 7.3 min (240 k-points, 1,008-point k-mesh for the field's response in a reduced basis) and 19 min (864 k-points, 1,152-point k-mesh for the field's response in a reduced basis) on 32 vCPUs (Intel Xeon).", "phono3py and FourPhonon, phonon Boltzmann transport with three-phonon scattering and randomly sampled four-phonon processes, after a fit of force constants to given forces (4 atoms, 3,757 three-phonon q-points): 2.2 min on 16 vCPUs (AMD EPYC).", "Together these used 26 vCPU-hours."]}}